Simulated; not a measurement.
{"material": "amorphous AlSmO₃ on InAs", "family": "amorphous insulators on silicon, germanium and other cubic channels", "design": {"channel": "InAs", "host": "Sm", "guest": "Al", "share": 0.5, "nitrogen": 0}, "what": "one periodic stack of amorphous AlSmO₃ and InAs(001), with two interfaces", "formula": "Al32In48Sm32As40O108", "method": "A stack is periodic, with two abrupt interfaces on InAs(001), and has no native oxide, interlayer, hydrogen or fixed charge. Both of the channel's faces end in In. The insulator has just enough extra anions to take the electrons of the faces' cut bonds. The insulator was melted and quenched between the faces by the learned potential PET-MAD, with every mass set to 25 u, under restraints that keep the channel whole, its back bonds free of anions, the anions apart and the film unpolarised. Then r²SCAN relaxed it for up to about eight steps at one k-point, with the channel's inner planes held, and lined up the two sides by the potentials at their atoms. The insulator's edges are medians over 6 cells of the glass alone, which PET-MAD quenched and r²SCAN relaxed. They are from PBE0 with 1/ε∞ of exact exchange, in one snapshot of PET-MAD's zero-point and 300 K vibrations. The channel's edges are HSE06's at r²SCAN's lattice, with the valence edge raised as spin–orbit coupling raises r²SCAN's. The code is our DFT code, but for the channel's lattice and spin–orbit shift and the glass's ε∞, which are VASP's.", "check_against_measurements": {"summary": "This method failed its check, against internal photoemission from one group on 12 channels and photoemission from seven groups on silicon. Between channels, a change in the insulator's conduction edge over the channel's valence edge was 0.68 eV off (root mean square), where 0.5 was allowed and predicting no change gives 0.70. A change of insulator was 0.69 eV off for electrons, against 0.64, and 0.87 for holes, against 0.92. Without silica, both were about twice as far off as predicting no change. Against internal photoemission, the conduction edges of insulators other than silica lay 0.5 eV too low on silicon, on average, and 0.5 eV too high on germanium. Barriers for holes were 0.7 eV too high on average, and Al₂O₃'s and HfO₂'s on silicon 0.9 to 2.3 eV too high. Nine of the alloy channels weren't compared, SiGe among them. The channel's gap, which the barrier for electrons subtracts, is unchecked, as are the density, the permittivity and the bonds.", "properties": {}}, "known_limit": "Where our DFT code holds a lanthanide's 4f shell in the core, it uses pslibrary's PAW files with an added f projector. That projector was set by agreement with VASP, so a repeat in VASP isn't wholly independent.", "caveats": ["The potential feels no long-range field, and it sets where the ions near the interface end up, and so the interface's dipole. Melting eight pairs again in r²SCAN moved their mean barriers by up to 0.7 eV, and the standard errors leave that out.", "A stack has a gap if r²SCAN gives it over 0.3 eV at its one k-point. The others are averaged in, and the mean is unsound if they are the majority.", "The learned potential treated Sm as Y. DFT has Sm with its 4f shell in the core, so the edges leave out any 4f levels.", "By our own rule, a cell is partly crystallised if its cations' strongest Bragg peak is over half a perfect crystal's. Glassy ones have 0.15 to 0.4 of it, and some lie between.", "The hybrid's gaps of these glasses can miss those of real films by about 2 eV either way. Silica's is 9.9 eV against a measured 8.9 (Afanas'ev and Stesmans, 2000)."], "against_photoemission": "This very pair wasn't compared. In the check's Al₂O₃ on InAs, the insulator's conduction edge over the channel's valence edge is 0.26 eV above one group's measured value, and the barrier for holes is 0.80 eV above what follows from that group's gap of the insulator. This design may miss by another amount.", "this_stack": {"electron_barrier_ev": 3.611, "hole_barrier_ev": 2.38, "r2scan_gap_at_one_k_point_ev": 1.135}, "mean_of_all_stacks": {"electron_barrier_ev": 3.504, "hole_barrier_ev": 2.487, "percent_with_a_gap": 100.0}, "partly_crystallised": false, "strongest_bragg_peak_of_the_cations": 0.171, "mean_atom_of_the_channel_faces": {"bonds_to_insulator_anions": 2.188, "bonds_to_insulator_cations": 0.188, "bonds_along_the_face": 0.0, "share_with_under_four_bonds": 0.125}, "largest_force_left_ev_angstrom": 0.283, "quench_ps": 13.8, "structure_from_learned_potential": {"lattice_angstrom": [[12.219, 0.0, 0.0], [0.0, 12.219, 0.0], [0.0, 0.0, 32.854]], "sites_fractional": [["In", 0.9692, 0.9571, 0.4812], ["In", 0.2417, 0.2605, 0.4473], ["In", 0.0339, 0.5244, 0.4706], ["In", 0.2641, 0.7718, 0.4576], ["In", 0.5166, 0.0472, 0.4742], ["In", 0.7404, 0.2551, 0.4558], ["In", 0.5519, 0.5545, 0.4881], ["In", 0.7641, 0.757, 0.4602], ["As", 0.115, 0.3965, 0.4119], ["As", 0.3839, 0.1265, 0.4172], ["As", 0.1127, 0.886, 0.4198], ["As", 0.3942, 0.6267, 0.4224], ["As", 0.6213, 0.406, 0.4215], ["As", 0.8785, 0.1142, 0.4235], ["As", 0.6216, 0.8918, 0.426], ["As", 0.8881, 0.6237, 0.4184], ["In", 0.9939, 0.2461, 0.3725], ["In", 0.2483, 1.0, 0.3725], ["In", 0.0047, 0.7531, 0.3714], ["In", 0.2636, 0.5144, 0.3716], ["In", 0.51, 0.2636, 0.3732], ["In", 0.7503, 0.0026, 0.373], ["In", 0.5038, 0.7554, 0.3735], ["In", 0.7558, 0.5051, 0.3719], ["As", 0.125, 0.125, 0.3254], ["As", 0.375, 0.375, 0.3254], ["As", 0.125, 0.625, 0.3254], ["As", 0.375, 0.875, 0.3254], ["As", 0.625, 0.125, 0.3254], ["As", 0.875, 0.375, 0.3254], ["As", 0.625, 0.625, 0.3254], ["As", 0.875, 0.875, 0.3254], ["In", 0.0, 0.0, 0.2789], ["In", 0.25, 0.25, 0.2789], ["In", 0.0, 0.5, 0.2789], ["In", 0.25, 0.75, 0.2789], ["In", 0.5, 0.0, 0.2789], ["In", 0.75, 0.25, 0.2789], ["In", 0.5, 0.5, 0.2789], ["In", 0.75, 0.75, 0.2789], ["As", 0.125, 0.375, 0.2324], ["As", 0.375, 0.125, 0.2324], ["As", 0.125, 0.875, 0.2324], ["As", 0.375, 0.625, 0.2324], ["As", 0.625, 0.375, 0.2324], ["As", 0.875, 0.125, 0.2324], ["As", 0.625, 0.875, 0.2324], ["As", 0.875, 0.625, 0.2324], ["In", 0.0, 0.25, 0.186], ["In", 0.25, 0.0, 0.186], ["In", 0.0, 0.75, 0.186], ["In", 0.25, 0.5, 0.186], ["In", 0.5, 0.25, 0.186], ["In", 0.75, 0.0, 0.186], ["In", 0.5, 0.75, 0.186], ["In", 0.75, 0.5, 0.186], ["As", 0.125, 0.125, 0.1395], ["As", 0.375, 0.375, 0.1395], ["As", 0.125, 0.625, 0.1395], ["As", 0.375, 0.875, 0.1395], ["As", 0.625, 0.125, 0.1395], ["As", 0.875, 0.375, 0.1395], ["As", 0.625, 0.625, 0.1395], ["As", 0.875, 0.875, 0.1395], ["In", 0.0019, 0.0023, 0.0933], ["In", 0.2554, 0.2462, 0.0912], ["In", 0.0031, 0.4974, 0.0941], ["In", 0.2497, 0.7495, 0.0929], ["In", 0.4991, 0.0037, 0.0937], ["In", 0.7592, 0.237, 0.0919], ["In", 0.502, 0.4934, 0.0915], ["In", 0.7573, 0.7444, 0.0964], ["As", 0.14, 0.3904, 0.0482], ["As", 0.3916, 0.1313, 0.0405], ["As", 0.11, 0.8612, 0.0475], ["As", 0.386, 0.6281, 0.0442], ["As", 0.6262, 0.3597, 0.0445], ["As", 0.9058, 0.1464, 0.0427], ["As", 0.6341, 0.8731, 0.0526], ["As", 0.8853, 0.6294, 0.048], ["In", 0.0579, 0.3251, 0.9788], ["In", 0.274, 0.966, 0.0169], ["In", 0.9903, 0.7245, 0.9861], ["In", 0.2404, 0.5364, 0.9957], ["In", 0.5287, 0.2551, 0.9822], ["In", 0.7983, 0.9782, 0.0212], ["In", 0.5529, 0.7162, 0.006], ["In", 0.7708, 0.486, 0.0075], ["O", 0.8726, 0.2633, 0.9046], ["O", 0.9503, 0.7019, 0.8506], ["Al", 0.5863, 0.6796, 0.6113], ["Al", 0.3335, 0.787, 0.7379], ["O", 0.946, 0.0072, 0.599], ["Sm", 0.6248, 0.9727, 0.607], ["O", 0.2939, 0.8101, 0.686], ["Sm", 0.0926, 0.6508, 0.8887], ["O", 0.6664, 0.0777, 0.6763], ["O", 0.3511, 0.8353, 0.6021], ["O", 0.5286, 0.426, 0.5306], ["O", 0.741, 0.3279, 0.5174], ["Sm", 0.2176, 0.0313, 0.5307], ["Al", 0.3798, 0.5694, 0.8791], ["O", 0.5489, 0.2385, 0.5711], ["O", 0.8907, 0.9824, 0.6866], ["O", 0.7113, 0.6042, 0.6052], ["O", 0.0656, 0.8479, 0.9471], ["Al", 0.9344, 0.8861, 0.7221], ["Al", 0.2028, 0.7988, 0.9475], ["O", 0.4828, 0.463, 0.8825], ["Sm", 0.6302, 0.3866, 0.7261], ["Sm", 0.9704, 0.3929, 0.7647], ["Sm", 0.3283, 0.6717, 0.6305], ["O", 0.1591, 0.6689, 0.9685], ["O", 0.3131, 0.8901, 0.5021], ["O", 0.0816, 0.8871, 0.6451], ["Sm", 0.5357, 0.6487, 0.7925], ["O", 0.441, 0.1989, 0.9324], ["O", 0.0877, 0.9165, 0.5252], ["O", 0.9697, 0.3404, 0.5053], ["Sm", 0.318, 0.9746, 0.6469], ["O", 0.7108, 0.7245, 0.7258], ["Al", 0.7741, 0.4773, 0.6181], ["O", 0.9931, 0.0752, 0.9399], ["Al", 0.1761, 0.4123, 0.9021], ["O", 0.7053, 0.7021, 0.8929], ["Al", 0.07, 0.021, 0.6262], ["O", 0.3668, 0.3388, 0.6332], ["Sm", 0.1155, 0.7541, 0.6841], ["Al", 0.5985, 0.2986, 0.526], ["O", 0.7787, 0.4723, 0.9065], ["O", 0.7543, 0.0346, 0.8212], ["Sm", 0.1352, 0.1827, 0.7163], ["O", 0.1047, 0.2542, 0.922], ["O", 0.6954, 0.3573, 0.6109], ["O", 0.2232, 0.4171, 0.5717], ["O", 0.6355, 0.5235, 0.8285], ["O", 0.2934, 0.1542, 0.6667], ["O", 0.1961, 0.0412, 0.5994], ["Sm", 0.5903, 0.9284, 0.8293], ["O", 0.0008, 0.1299, 0.8532], ["Al", 0.1456, 0.9502, 0.7655], ["O", 0.2052, 0.41, 0.9565], ["Sm", 0.4362, 0.8222, 0.5453], ["O", 0.3829, 0.6102, 0.826], ["O", 0.217, 0.0225, 0.7221], ["O", 0.8373, 0.2246, 0.6586], ["O", 0.1558, 0.5967, 0.6548], ["O", 0.6707, 0.9267, 0.7581], ["O", 0.7981, 0.4344, 0.7451], ["O", 0.4725, 0.7654, 0.745], ["Al", 0.2459, 0.3026, 0.5393], ["O", 0.0028, 0.3122, 0.711], ["O", 0.9113, 0.4221, 0.9738], ["O", 0.2529, 0.3273, 0.8674], ["O", 0.2629, 0.3247, 0.7132], ["Sm", 0.8883, 0.8519, 0.6332], ["Al", 0.0354, 0.2121, 0.5109], ["Sm", 0.082, 0.5148, 0.599], ["Sm", 0.7891, 0.629, 0.8428], ["O", 0.3278, 0.0002, 0.9021], ["O", 0.2458, 0.539, 0.8925], ["O", 0.881, 0.2475, 0.5785], ["O", 0.2797, 0.3715, 0.4952], ["Sm", 0.2195, 0.5006, 0.7123], ["Al", 0.5, 0.1829, 0.7934], ["O", 0.1404, 0.1495, 0.4813], ["O", 0.2068, 0.6446, 0.5743], ["O", 0.0638, 0.07, 0.7733], ["Al", 0.9844, 0.18, 0.9043], ["O", 0.1037, 0.8899, 0.815], ["O", 0.2551, 0.4703, 0.7775], ["O", 0.4909, 0.3247, 0.8052], ["O", 0.6745, 0.7618, 0.8132], ["Al", 0.81, 0.1035, 0.69], ["Al", 0.9166, 0.4937, 0.9264], ["O", 0.947, 0.7249, 0.5895], ["O", 0.1248, 0.2265, 0.553], ["O", 0.1448, 0.6343, 0.8254], ["O", 0.9371, 0.1039, 0.5194], ["Sm", 0.1928, 0.2392, 0.618], ["O", 0.4908, 0.0154, 0.5371], ["Sm", 0.9223, 0.9754, 0.8312], ["Al", 0.7627, 0.2321, 0.6115], ["Al", 0.2595, 0.6001, 0.7985], ["Sm", 0.079, 0.7438, 0.5411], ["Sm", 0.438, 0.8482, 0.9157], ["O", 0.5465, 0.535, 0.7415], ["O", 0.1736, 0.6436, 0.4894], ["Sm", 0.2941, 0.5472, 0.5263], ["O", 0.0227, 0.5504, 0.7404], ["O", 0.0712, 0.8541, 0.7368], ["O", 0.4409, 0.852, 0.8474], ["Al", 0.5539, 0.1193, 0.706], ["O", 0.3303, 0.189, 0.554], ["O", 0.4302, 0.6584, 0.5155], ["O", 0.0711, 0.1414, 0.6555], ["Sm", 0.6052, 0.577, 0.9169], ["O", 0.3022, 0.9068, 0.7722], ["Al", 0.9431, 0.3354, 0.6633], ["Sm", 0.0244, 0.7203, 0.7913], ["O", 0.5039, 0.2533, 0.6984], ["O", 0.6441, 0.583, 0.9818], ["Al", 0.7245, 0.0618, 0.7702], ["Sm", 0.7298, 0.8508, 0.9228], ["O", 0.5167, 0.099, 0.835], ["O", 0.8599, 0.8852, 0.9731], ["O", 0.578, 0.8124, 0.9567], ["O", 0.2333, 0.7867, 0.8958], ["Al", 0.749, 0.3261, 0.9062], ["O", 0.7443, 0.0987, 0.5886], ["O", 0.2261, 0.1119, 0.8377], ["Sm", 0.2737, 0.1676, 0.9012], ["Sm", 0.8466, 0.5964, 0.7168], ["O", 0.9371, 0.6346, 0.9363], ["Al", 0.1002, 0.1514, 0.8157], ["O", 0.5406, 0.7005, 0.6628], ["Al", 0.8656, 0.3551, 0.5421], ["Sm", 0.601, 0.8431, 0.702], ["O", 0.6955, 0.6404, 0.5013], ["O", 0.8645, 0.464, 0.6597], ["O", 0.3161, 0.8559, 0.9724], ["O", 0.4573, 0.0074, 0.7085], ["O", 0.8637, 0.472, 0.5742], ["Al", 0.5095, 0.5775, 0.6912], ["O", 0.6026, 0.1447, 0.758], ["O", 0.0585, 0.3632, 0.6321], ["O", 0.5895, 0.8013, 0.581], ["Al", 0.8817, 0.1025, 0.5685], ["O", 0.0376, 0.4685, 0.8973], ["O", 0.4642, 0.0516, 0.616], ["O", 0.927, 0.7602, 0.6917], ["Al", 0.368, 0.2721, 0.6803], ["O", 0.1099, 0.2774, 0.7889], ["O", 0.6656, 0.2557, 0.9436], ["O", 0.6517, 0.3034, 0.8662], ["O", 0.8818, 0.8148, 0.5027], ["O", 0.5888, 0.4702, 0.6683], ["Al", 0.5649, 0.4025, 0.8437], ["O", 0.6114, 0.9645, 0.8956], ["O", 0.9909, 0.5852, 0.5272], ["O", 0.5949, 0.196, 0.4869], ["Al", 0.4553, 0.1304, 0.5705], ["Al", 0.7581, 0.7916, 0.7703], ["O", 0.368, 0.5644, 0.6849], ["O", 0.8169, 0.1336, 0.7413], ["Sm", 0.2699, 0.9173, 0.8475], ["Sm", 0.5809, 0.1461, 0.8941], ["O", 0.4704, 0.5909, 0.5992], ["O", 0.2434, 0.6801, 0.7522], ["O", 0.4479, 0.6631, 0.9113], ["Al", 0.348, 0.0293, 0.7439], ["O", 0.8824, 0.9183, 0.8918], ["Sm", 0.5124, 0.4099, 0.607], ["O", 0.3727, 0.1529, 0.7698], ["O", 0.8798, 0.8758, 0.7717], ["Sm", 0.2874, 0.3141, 0.8027], ["Al", 0.9596, 0.9412, 0.9363], ["O", 0.8494, 0.6653, 0.7793], ["Sm", 0.827, 0.6438, 0.5492], ["O", 0.7125, 0.8665, 0.646]]}, "structure_after_r2scan": {"lattice_angstrom": [[12.219, 0.0, 0.0], [0.0, 12.219, 0.0], [0.0, 0.0, 32.854]], "sites_fractional": [["In", 0.9506, 0.9534, 0.4826], ["In", 0.2296, 0.2493, 0.4444], ["In", 0.0392, 0.5126, 0.4697], ["In", 0.2571, 0.7457, 0.4532], ["In", 0.5078, 0.0487, 0.4672], ["In", 0.7375, 0.2496, 0.4568], ["In", 0.5574, 0.5433, 0.4823], ["In", 0.7553, 0.7517, 0.4562], ["As", 0.1092, 0.3906, 0.4088], ["As", 0.3753, 0.1251, 0.412], ["As", 0.1094, 0.8795, 0.4211], ["As", 0.3961, 0.616, 0.4185], ["As", 0.625, 0.3995, 0.4188], ["As", 0.8731, 0.1089, 0.4232], ["As", 0.6137, 0.8875, 0.4232], ["As", 0.8899, 0.6212, 0.418], ["In", 0.988, 0.24, 0.3722], ["In", 0.2403, 0.9907, 0.3722], ["In", 0.003, 0.7517, 0.3713], ["In", 0.2595, 0.5096, 0.3708], ["In", 0.5091, 0.2626, 0.3724], ["In", 0.7469, 0.9989, 0.3726], ["In", 0.5003, 0.7522, 0.3721], ["In", 0.7577, 0.5058, 0.3716], ["As", 0.125, 0.125, 0.3254], ["As", 0.375, 0.375, 0.3254], ["As", 0.125, 0.625, 0.3254], ["As", 0.375, 0.875, 0.3254], ["As", 0.625, 0.125, 0.3254], ["As", 0.875, 0.375, 0.3254], ["As", 0.625, 0.625, 0.3254], ["As", 0.875, 0.875, 0.3254], ["In", 0.0, 0.0, 0.2789], ["In", 0.25, 0.25, 0.2789], ["In", 0.0, 0.5, 0.2789], ["In", 0.25, 0.75, 0.2789], ["In", 0.5, 0.0, 0.2789], ["In", 0.75, 0.25, 0.2789], ["In", 0.5, 0.5, 0.2789], ["In", 0.75, 0.75, 0.2789], ["As", 0.125, 0.375, 0.2324], ["As", 0.375, 0.125, 0.2324], ["As", 0.125, 0.875, 0.2324], ["As", 0.375, 0.625, 0.2324], ["As", 0.625, 0.375, 0.2324], ["As", 0.875, 0.125, 0.2324], ["As", 0.625, 0.875, 0.2324], ["As", 0.875, 0.625, 0.2324], ["In", 0.0, 0.25, 0.186], ["In", 0.25, 0.0, 0.186], ["In", 0.0, 0.75, 0.186], ["In", 0.25, 0.5, 0.186], ["In", 0.5, 0.25, 0.186], ["In", 0.75, 0.0, 0.186], ["In", 0.5, 0.75, 0.186], ["In", 0.75, 0.5, 0.186], ["As", 0.125, 0.125, 0.1395], ["As", 0.375, 0.375, 0.1395], ["As", 0.125, 0.625, 0.1395], ["As", 0.375, 0.875, 0.1395], ["As", 0.625, 0.125, 0.1395], ["As", 0.875, 0.375, 0.1395], ["As", 0.625, 0.625, 0.1395], ["As", 0.875, 0.875, 0.1395], ["In", 0.0035, 0.0014, 0.0932], ["In", 0.256, 0.2446, 0.0923], ["In", 0.0028, 0.4973, 0.0944], ["In", 0.248, 0.7498, 0.0928], ["In", 0.5006, 0.0007, 0.0937], ["In", 0.7595, 0.238, 0.0929], ["In", 0.5022, 0.4924, 0.0927], ["In", 0.7546, 0.7479, 0.0948], ["As", 0.1377, 0.3852, 0.049], ["As", 0.3863, 0.1257, 0.0417], ["As", 0.1038, 0.8556, 0.0467], ["As", 0.3745, 0.617, 0.0449], ["As", 0.6201, 0.3553, 0.0472], ["As", 0.9084, 0.1511, 0.0435], ["As", 0.6299, 0.8736, 0.0474], ["As", 0.8816, 0.6251, 0.0483], ["In", 0.0448, 0.3166, 0.9821], ["In", 0.2655, 0.9642, 0.0169], ["In", 0.9822, 0.7173, 0.9858], ["In", 0.2269, 0.5301, 0.9939], ["In", 0.5084, 0.2559, 0.9877], ["In", 0.7992, 0.9845, 0.0224], ["In", 0.5475, 0.697, 0.0104], ["In", 0.7652, 0.4773, 0.01], ["O", 0.8485, 0.2349, 0.91], ["O", 0.9392, 0.7386, 0.8465], ["Al", 0.5885, 0.6719, 0.613], ["Al", 0.3217, 0.7721, 0.7375], ["O", 0.9388, 0.0037, 0.5973], ["Sm", 0.6269, 0.97, 0.6046], ["O", 0.2855, 0.7928, 0.6858], ["Sm", 0.0713, 0.656, 0.886], ["O", 0.665, 0.0804, 0.6753], ["O", 0.3416, 0.8167, 0.5981], ["O", 0.5029, 0.4129, 0.5176], ["O", 0.7264, 0.3247, 0.5169], ["Sm", 0.2096, 0.0182, 0.5275], ["Al", 0.3527, 0.5408, 0.8744], ["O", 0.5372, 0.2219, 0.5673], ["O", 0.8904, 0.9824, 0.6824], ["O", 0.7204, 0.6093, 0.6087], ["O", 0.0541, 0.8347, 0.9415], ["Al", 0.9277, 0.8857, 0.7186], ["Al", 0.1933, 0.7968, 0.9456], ["O", 0.4517, 0.4367, 0.883], ["Sm", 0.6268, 0.3888, 0.7445], ["Sm", 0.9932, 0.4287, 0.7703], ["Sm", 0.3345, 0.6559, 0.6311], ["O", 0.1519, 0.6677, 0.968], ["O", 0.2703, 0.8392, 0.5075], ["O", 0.0776, 0.8757, 0.6446], ["Sm", 0.5044, 0.6556, 0.8079], ["O", 0.4043, 0.214, 0.9407], ["O", 0.0643, 0.9148, 0.526], ["O", 0.9564, 0.3347, 0.5013], ["Sm", 0.3031, 0.9518, 0.6428], ["O", 0.6942, 0.7192, 0.7245], ["Al", 0.7724, 0.4761, 0.6153], ["O", 0.9923, 0.0649, 0.9475], ["Al", 0.1483, 0.4116, 0.9011], ["O", 0.7001, 0.6953, 0.8918], ["Al", 0.0601, 0.0092, 0.626], ["O", 0.3262, 0.3443, 0.6512], ["Sm", 0.1015, 0.724, 0.6855], ["Al", 0.5814, 0.2927, 0.5242], ["O", 0.7608, 0.4495, 0.9148], ["O", 0.7671, 0.0265, 0.8195], ["Sm", 0.0749, 0.1649, 0.7242], ["O", 0.079, 0.2527, 0.924], ["O", 0.6859, 0.3586, 0.6148], ["O", 0.2239, 0.3976, 0.5718], ["O", 0.6202, 0.5155, 0.8392], ["O", 0.3118, 0.1297, 0.6588], ["O", 0.1817, 0.0272, 0.5965], ["Sm", 0.6099, 0.923, 0.8333], ["O", 0.004, 0.1047, 0.8621], ["Al", 0.1414, 0.9455, 0.7654], ["O", 0.1805, 0.4079, 0.9553], ["Sm", 0.435, 0.8138, 0.5414], ["O", 0.3394, 0.5653, 0.821], ["O", 0.2096, 0.0361, 0.7295], ["O", 0.8419, 0.2268, 0.6593], ["O", 0.1636, 0.5811, 0.6495], ["O", 0.6691, 0.9229, 0.7583], ["O", 0.8027, 0.4386, 0.754], ["O", 0.4576, 0.7269, 0.7398], ["Al", 0.2312, 0.2877, 0.5381], ["O", 0.0053, 0.336, 0.7132], ["O", 0.9078, 0.4214, 0.977], ["O", 0.2253, 0.3273, 0.8663], ["O", 0.2471, 0.2694, 0.7228], ["Sm", 0.8864, 0.8376, 0.629], ["Al", 0.0226, 0.206, 0.5079], ["Sm", 0.0783, 0.5086, 0.5937], ["Sm", 0.7852, 0.6198, 0.8402], ["O", 0.3589, 0.0181, 0.8967], ["O", 0.2209, 0.5384, 0.8937], ["O", 0.8771, 0.2527, 0.5783], ["O", 0.2645, 0.3515, 0.4931], ["Sm", 0.213, 0.4476, 0.6952], ["Al", 0.5108, 0.1738, 0.7946], ["O", 0.1253, 0.1416, 0.4776], ["O", 0.2242, 0.6221, 0.5713], ["O", 0.0431, 0.0501, 0.7809], ["Al", 0.9676, 0.1635, 0.9097], ["O", 0.117, 0.8746, 0.8131], ["O", 0.2027, 0.4488, 0.7657], ["O", 0.5026, 0.3173, 0.8033], ["O", 0.6734, 0.7522, 0.8122], ["Al", 0.8086, 0.1015, 0.6871], ["Al", 0.8984, 0.4869, 0.9287], ["O", 0.9671, 0.7051, 0.5895], ["O", 0.1078, 0.2177, 0.5505], ["O", 0.0946, 0.5825, 0.8184], ["O", 0.9188, 0.1048, 0.5178], ["Sm", 0.1903, 0.2242, 0.6183], ["O", 0.4467, 0.0117, 0.5251], ["Sm", 0.9255, 0.9419, 0.8352], ["Al", 0.7621, 0.2371, 0.6129], ["Al", 0.2203, 0.572, 0.7917], ["Sm", 0.1093, 0.7365, 0.5381], ["Sm", 0.429, 0.8305, 0.9122], ["O", 0.5349, 0.5365, 0.7565], ["O", 0.1825, 0.6138, 0.4854], ["Sm", 0.3198, 0.5177, 0.5255], ["O", 0.0146, 0.5786, 0.7292], ["O", 0.0657, 0.8611, 0.7329], ["O", 0.4468, 0.8341, 0.8392], ["Al", 0.556, 0.1202, 0.707], ["O", 0.3141, 0.1792, 0.5557], ["O", 0.4437, 0.6501, 0.5105], ["O", 0.0666, 0.1273, 0.6566], ["Sm", 0.5895, 0.5695, 0.9163], ["O", 0.3072, 0.8972, 0.7679], ["Al", 0.9445, 0.3419, 0.665], ["Sm", 0.017, 0.721, 0.783], ["O", 0.4966, 0.2502, 0.697], ["O", 0.6404, 0.5707, 0.9844], ["Al", 0.7355, 0.0542, 0.7689], ["Sm", 0.7204, 0.8305, 0.9324], ["O", 0.526, 0.0887, 0.8353], ["O", 0.865, 0.8737, 0.9803], ["O", 0.5541, 0.7538, 0.9526], ["O", 0.233, 0.7934, 0.8942], ["Al", 0.7273, 0.3028, 0.9127], ["O", 0.7439, 0.1055, 0.5901], ["O", 0.2208, 0.1146, 0.8344], ["Sm", 0.2508, 0.1745, 0.9036], ["Sm", 0.8225, 0.588, 0.711], ["O", 0.9195, 0.6312, 0.9351], ["Al", 0.0831, 0.1407, 0.8204], ["O", 0.5292, 0.6972, 0.6626], ["Al", 0.8545, 0.3514, 0.5392], ["Sm", 0.5892, 0.8472, 0.6998], ["O", 0.6986, 0.6281, 0.4955], ["O", 0.8656, 0.462, 0.6556], ["O", 0.3039, 0.8617, 0.9695], ["O", 0.4604, 0.0064, 0.7095], ["O", 0.8534, 0.4693, 0.5699], ["Al", 0.5064, 0.5974, 0.7071], ["O", 0.6145, 0.1458, 0.7576], ["O", 0.0671, 0.3627, 0.6371], ["O", 0.5898, 0.7893, 0.5803], ["Al", 0.8787, 0.1063, 0.5689], ["O", 0.0108, 0.4668, 0.8952], ["O", 0.4554, 0.0228, 0.606], ["O", 0.9126, 0.7596, 0.6905], ["Al", 0.3523, 0.2395, 0.6873], ["O", 0.0838, 0.2636, 0.7923], ["O", 0.6421, 0.2317, 0.95], ["O", 0.6288, 0.2884, 0.8734], ["O", 0.8526, 0.8198, 0.5022], ["O", 0.6062, 0.4883, 0.6857], ["Al", 0.5507, 0.3882, 0.8485], ["O", 0.5965, 0.9439, 0.9032], ["O", 0.9954, 0.5821, 0.5242], ["O", 0.5907, 0.1885, 0.4841], ["Al", 0.4412, 0.1176, 0.5654], ["Al", 0.7509, 0.7828, 0.7677], ["O", 0.3819, 0.5383, 0.6867], ["O", 0.8295, 0.1227, 0.7386], ["Sm", 0.2822, 0.9245, 0.8425], ["Sm", 0.5355, 0.1244, 0.9018], ["O", 0.4846, 0.5682, 0.601], ["O", 0.2195, 0.6822, 0.756], ["O", 0.437, 0.6497, 0.8909], ["Al", 0.3472, 0.0253, 0.7434], ["O", 0.8604, 0.9187, 0.8993], ["Sm", 0.502, 0.4099, 0.6364], ["O", 0.3858, 0.1407, 0.7716], ["O", 0.8734, 0.8669, 0.7677], ["Sm", 0.2714, 0.2936, 0.7965], ["Al", 0.9502, 0.9341, 0.9402], ["O", 0.8409, 0.6584, 0.7766], ["Sm", 0.8305, 0.6475, 0.5456], ["O", 0.7067, 0.8614, 0.6467]]}, "definitions": "The barrier for holes is the channel's valence edge less the insulator's, and that for electrons is the insulator's conduction edge less the channel's. By our own rule, the glass's valence edge passes over one filled level for every 20 anions, which in oxides usually puts it 0.2 to 0.7 eV under the highest, and with nitrogen can put it further. Its conduction edge passes over up to as many empty levels that are spread over fewer than ten atoms.", "run_times": ["r²SCAN and HSE06 on the channel's crystal in our DFT code (8 atoms): 52 s on 16 vCPUs (AMD EPYC).", "melt, quench and vibrations of the glass with PET-MAD, 6 runs (105 atoms): 2,243 to 2,611 s each on 4 vCPUs (AMD EPYC).", "r²SCAN relaxation of the glass in our DFT code, 6 runs (105 atoms): 200 to 678 s each on 16 vCPUs (AMD EPYC, Intel Xeon).", "levels of the glass in our DFT code, once with HSE06 and twice with dielectric-dependent PBE0, 6 runs (105 atoms): 163 to 250 s each on 16 vCPUs (AMD EPYC).", "melt and quench of the insulator on the channel with PET-MAD, 10 runs (260 atoms): 699 to 1,397 s each on 16 vCPUs (AMD EPYC, Intel Xeon).", "r²SCAN relaxation of the stack in our DFT code, 10 runs (260 atoms): 432 to 1,750 s each on 16 vCPUs (AMD EPYC, Intel Xeon)."]}